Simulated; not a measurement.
{"formula": "SrMg4Ag", "space_group": "Pmma", "property": "optical response and colour of a metal", "method": {"name": "r²SCAN", "program": "dft", "known_error": "In our tests on 21 metals, its reflectance near 633 nm missed the measured one by 4 percentage points in the median, but by 19 to 28 in copper, TiN and AuAl₂, and in an earlier test by 38 in VN."}, "notes": ["The spectrum is that of independent particles, without local fields or spin–orbit coupling. The free electrons' damping isn't calculated, but taken as 0.1 eV. The transitions between bands are smeared by 0.1 eV, and their lifetimes, which would smooth peaks and dips, are left out.", "A reflectance is a flat surface's at normal incidence, and the colour is that of its mirror reflection in daylight. They and ε are means over polarisations. The film is free-standing and has that mean ε, and the sunlight is AM1.5G. The sphere is far smaller than the wavelength, and a value for a range is a mean over photon energy.", "The lowest plasmon is taken as the first energy at which ε₁ rises through zero with an ε₂ under 2, or under 5 if that zero is sharp. The strongest peak of energy loss can lie far higher. Over 8 eV ε₁ often grazes zero, so the plasmon can be many eV wide, and another zero could have counted. Its energy hasn't been tested against measurement."], "values": {"unscreened_plasma_energy_of_free_electrons_eV": 4.67, "least_unscreened_plasma_energy_over_polarisations_eV": 3.36, "polarisation_of_plasmon_and_onset": "along b", "lowest_plasmon_eV": 9.4, "interband_onset_eV": null, "reflectance_percent": {"450 nm": 76, "550 nm": 77, "633 nm": 73, "650 nm": 72}, "permittivity_at_633_nm": {"ε1": -16, "ε2": 18}, "interband_ε2": {"0.5 eV": 87, "0.75 eV": 47, "1 eV": 27, "1.25 eV": 21, "1.5 eV": 21, "2 eV": 17, "3 eV": 4.5, "5 eV": 1.7}, "plasmonic_quality_−ε1/ε2_at_633_nm": 0.89, "colour_CIELAB": {"L*": 90, "a*": -2, "b*": 0, "C*": 2}, "sunlight_absorbed_by_an_opaque_piece_percent": 24, "daylight_through_a_10_nm_film_percent": 27, "width_of_hyperbolic_range_eV": 0.0, "absorption_of_a_small_sphere_in_water_um2_per_um3": {"400 to 700 nm": 16, "700 to 1350 nm": 4.4}, "mean_interband_ε2_from_800_to_2500_nm": 36}, "structure": {"cell": {"a": 8.881, "b": 4.45, "c": 7.905}, "sites": [["Sr", "2e", 0.25, 0, 0.3982], ["Mg", "2a", 0, 0, 0], ["Mg", "2f", 0.25, 0.5, 0.0439], ["Mg", "4j", 0.0623, 0.5, 0.7071], ["Ag", "2e", 0.25, 0, 0.8041]], "relaxed_in": "r²SCAN", "starting_structure": "a calculated one from the Alexandria database"}, "ground_state": {"method": "r²SCAN", "program": "dft", "energy_above_hull_meV_per_atom": 17, "magnetic_order": "none"}, "notes_on_the_results": {"notes": ["The free electrons' plasma energy is 4.67 eV (5.0 along a, 5.4 along b and 3.4 along c). The plasmon is given for light polarised along b, where the crystal conducts best. With the transitions between bands, the lowest plasmon lies at 9.40 eV, where that polarisation's ε₁ rises through zero and ε₂, with the free electrons' part, is 0.39.", "For light polarised along b, the ε₂ of the transitions between bands is already over 1 at 0.3 eV, the lowest energy that is looked at, so no onset is given. A clear window, in which it stays under 1 just above the plasmon, is looked for only where the plasmon lies under 5 eV.", "At 633 nm, depending on the polarisation, it reflects 71% along a, 75% along b and 71% along c, a contrast of 4 points.", "Between 0.5 and 5 eV, a small sphere of it in water absorbs with its most prominent peak at 4.40 eV, where its cross-section for each volume is 234 μm² per μm³ and ε is −3.4 + 1.7i for the polarisation that absorbs most. The sphere's plasmon needs ε₁ near −3.5 and a small ε₂."]}, "run_times": {"this_property": ["r²SCAN single point with independent-particle optics (12 atoms, 192 k-points, 96-point k-mesh for the optics, 168 bands, k·p interpolation between the k-points): 2.4 min on 4 vCPUs (AMD EPYC)."]}}